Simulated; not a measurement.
{"formula": "LaAs2P3", "space_group": "P2_1/m", "property": "point defect", "of": {"defect": "O on P's site", "site": ["P", "2e", 0.2837, 0.25, 0.9325]}, "method": {"name": "r²SCAN supercell at one k-point, searched from several starting structures in PBEsol, corrected for its size, and set against HSE06's band edges", "program": "VASP 6.6.1, with our DFT code for the band edges and the permittivity, and pydefect 0.10.1 for the correction", "known_error": "Twenty donors' levels were 0.15 eV from measured ones on average, but the seven deeper than 0.1 eV were 0.4 off and the worst 1.4; formation energies were 0.5 eV off for Schottky and Frenkel pairs, nearly all in halides, and a like calculation of neutral oxygen vacancies was 0.8 eV off; those tests had no host whose gap r²SCAN closes."}, "notes": ["Charges from +3 to −1 were calculated, in a supercell of 48 atoms whose images lie 9.9 Å apart. There, at one mean-value k-point, away from Γ, VASP relaxed 13 defect structures with PBEsol, and then, with r²SCAN, the best at each charge that the defect held. A relaxation stops, often at its first step in the second functional, once it is predicted to gain under 4 meV more in the first or 8 meV in the second, and that gain is counted. One that runs out of steps may have up to 50 meV left. The size correction (after Kumagai and Oba) uses a static permittivity of 15 to 20 by axis, from our DFT code's perturbation theory with r²SCAN. That functional gives this crystal next to no gap, so the permittivity is a rough one, from a coarse k-mesh that avoids the points of high symmetry, and with the response to a field in HSE06. Of two sites it is on the one that is lowest at a charge of +1, by 1.47 eV in PBEsol. Its other charges were started only there, and on another site its levels may differ.", "O₂ is taken as no richer than at 1000 K and 1 bar, and all else is at 0 K."], "caution": "Some of these results are doubtful; see the notes after them.", "values": {"host_band_gap_eV": 0.09, "stable_charges": null, "transition_levels": [{"charges": "0/-1", "above_valence_band_eV": null, "below_conduction_band_eV": null}], "formation_energy_with_fermi_level_at_valence_band_top_eV": {"0": null, "-1": 1.62}, "formation_energy_with_fermi_level_in_mid_gap_eV": null, "growth_for_these_energies": {"favours_the_defect": "most", "chemical_potentials_from_elements_at_0_K_eV": {"O": -4.0, "P": -0.09}, "in_equilibrium_with": ["the phases into which the crystal would decompose, in its place", "solid LaP₅ from the Materials Project", "solid LaPO₄ from the Materials Project"]}}, "structure": {"cell": {"a": 4.967, "b": 9.854, "c": 5.771, "beta": 107.26}, "sites": [["La", "2e", 0.0807, 0.25, 0.3861], ["As", "4f", 0.2785, 0.5517, 0.3778], ["P", "2e", 0.2837, 0.25, 0.9325], ["P", "4f", 0.3841, 0.593, 0.0219]], "relaxed_in": "r²SCAN", "starting_structure": "a calculated one, made by putting other elements into a structure from the Materials Project or the Crystallography Open Database and relaxing it with the learned potential PET-OMat"}, "ground_state": {"method": "r²SCAN", "program": "our DFT code", "energy_above_hull_meV_per_atom": 11, "magnetic_order": "none"}, "notes_on_the_results": {"notes": ["Aligned by the mean electrostatic potential, HSE06's valence-band top lies 0.10 eV below r²SCAN's, and its conduction-band bottom 0.08 eV above r²SCAN's, whose bands overlap by 0.09 eV with the supercell's settings. Since its bands meet or nearly do, r²SCAN's edges needn't be the same states as HSE06's, so whatever rests on them is rough. Unless it is said below, a deep level stays put while those edges move, so its depth changes by that edge's shift.", "At a charge of −1, it has 1 P at 1.59 Å, where P had 2 P at 2.22 Å (of which 1 P is now 2.93 Å away), and lies 0.9 Å off the site.", "These energies put the crystal 11 meV per atom above its competing phases of other formulas, which is within the functional's error, so it is taken as level with them, which narrows the chemical potentials' range or fixes them.", "Much of the conduction-band bottom lies on La, whose 4f levels r²SCAN misplaces, so the defect's levels are less sure than usual.", "By a count of its electrons it could be a donor, but no run at a positive charge gave a state that is counted. r²SCAN's valence band lies above HSE06's, and may cover a donor level. So any level near that band may be wrong, and a positive charge may be stable. The hole at a charge of 0 may then be deep, so that charge's energy and levels aren't settled. That charge may be the lowest in mid-gap, so the energy there isn't settled.", "These numbers aren't settled, and are only for information. The charges that came out stable are 0 and −1. With the Fermi level at the valence-band top, the formation energy came out at 1.60 eV at a charge of 0. Counted from the valence-band top, the runs put the level (0/−1) at 0.02 eV. In mid-gap the formation energy came out at 1.58 eV.", "With so narrow a gap in r²SCAN the bands are far from parabolic, so the band mass is rough, and so is a shallow level's depth. Only the nearest neighbours are listed, so longer bonds may be left out.", "The remaining notes are on the crystal's structure and ground state.", "The ground state's bands, in r²SCAN, touch or overlap only slightly, and that functional can close a real gap."]}, "run_times": {"this_property": ["Our DFT code, r²SCAN single point (12 atoms, 40 k-points): 13 s on 4 vCPUs (Intel Xeon Platinum 8259CL).", "Our DFT code, HSE06 single point with band energies, 2 runs (12 atoms, 72 k-points): 3.0 min (bands at 5 k-points) and 4.8 min (bands at 4 k-points) on 16 vCPUs (AMD EPYC).", "Our DFT code, r²SCAN single point with band energies (12 atoms, 90 k-points, bands at 4 k-points): 10 s on 4 vCPUs (AMD EPYC 9R45).", "Our DFT code, r²SCAN DFPT permittivity and Born charges with their ground state (12 atoms, 40 k-points): 28 min on 4 vCPUs (Intel Xeon Platinum 8259CL).", "Our DFT code, HSE06 DFPT permittivity and Born charges with their ground state (12 atoms, 40 k-points): 54 min on 32 vCPUs (Intel Xeon).", "Our DFT code, r²SCAN DFPT Γ-point phonons with their ground state (12 atoms, 40 k-points): 45 min on 4 vCPUs (Intel Xeon 6975P-C).", "pydefect, finite-size charge corrections, 12 runs: 2 to 3 s each on 4 vCPUs (AMD EPYC), summing to 34 s.", "Its runs, timed or not, include those on the perfect crystal, and any on an element, but not those behind its hull of competing phases."]}}